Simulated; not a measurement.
{"formula": "Sc2TiRh5B2", "space_group": "P4/mbm", "property": "vacancy", "of": {"defect": "Sc vacancy", "ends_as": "Ti on Sc's site beside a vacancy of Ti", "charge": 0}, "method": {"name": "r²SCAN supercell, relaxed in a fixed cell", "program": "dft", "known_error": "In 25 pure metals the vacancy's energy was 0.3 eV from the measured one on average and up to 1.1 eV off; no alloy or metallic compound was checked, and of magnetic compounds only two oxides, whose O vacancies were 0.3 and 0.9 eV too high."}, "notes": ["It is in a supercell of 60 atoms that repeats every 9.3 Å.", "In the compound the chemical potential of Sc is at most its element's, and wherever it is lower, the vacancy costs less by as much."], "values": {"formation_energy_with_its_atom_put_in_its_element_eV": 3.68, "the_same_with_no_atom_moved_eV": 4.17, "element_as": "hcp Sc (space group P6_3/mmc, ferromagnetic in r²SCAN, unlike the real metal; the moments lower that metal by about 40 meV per Sc atom)", "change_of_net_moment_muB": 0.0}, "structure": {"cell": {"a": 9.279, "c": 3.109}, "sites": [["Sc", "4g", 0.1743, 0.6743, 0], ["Ti", "2a", 0, 0, 0], ["Rh", "2c", 0, 0.5, 0.5], ["Rh", "8j", 0.0712, 0.2175, 0.5], ["B", "4g", 0.3773, 0.8773, 0]], "relaxed_in": "r²SCAN", "starting_structure": "a calculated one from the Materials Cloud three-dimensional crystals database, as copied in the data set Massive Atomic Diversity"}, "ground_state": {"method": "r²SCAN", "program": "dft", "energy_above_hull_meV_per_atom": 0, "magnetic_order": "none"}, "notes_on_the_results": {"notes": ["Relaxing moves the nearest atoms: 3 B by between 0.06 Å inwards and 0.07 Å outwards; 10 Rh by 0.04 Å inwards on average; 2 Sc by 0.01 Å inwards. One Ti atom moves into the empty site and leaves its own, so the defect is an antisite beside a vacancy of Ti. The distances that shorten by 0.4 Å or more, to under 3.6 Å, are 2 Rh–Ti from 4.89 to 2.72 Å, 2 Rh–Ti from 5.01 to 2.83 Å, 2 Sc–Ti from 4.63 to 3.10 Å, 2 Rh–Ti from 6.11 to 2.97 Å, 1 B–Ti from 3.68 to 2.59 Å, 1 Ti–Ti from 6.56 to 3.50 Å and 2 more, which may include new bonds.", "A learned potential (PET-OMat) gave DFT its first guess, and found no other low minimum by pushing the atoms around this vacancy. The potential also relaxed nearby atoms of other elements into the empty site. Only its lowest result was a further starting structure for DFT, with one Ti moved in from 3.4 Å away. That led to the lowest form. A form with the site still empty could persist behind a barrier, which wasn't calculated. Such a search can miss a still lower form. Also relaxed: the same site from its first guess, 0.23 eV higher (its largest move is Sc's 0.13 Å)."]}, "run_times": {"this_property": ["The learned potential PET-OMat, relaxations of a supercell with a vacancy (59 atoms, 1 defect position): 33 s on 16 vCPUs (AMD EPYC).", "r²SCAN relaxation in a fixed cell (59 atoms, 3×3×3 k-mesh, 4 steps): 97 s on 16 vCPUs (Intel Xeon).", "r²SCAN single point, 5 runs: from 11 s (20 atoms, 600 k-points) to 3.0 min (59 atoms, 200 k-points) on 16 vCPUs, summing to 7.5 min.", "r²SCAN single point (20 atoms, 81 k-points): 7 s on 4 vCPUs (AMD EPYC).", "r²SCAN relaxation in a fixed cell, 2 runs (3×3×3 k-mesh, 4 steps): 90 s (59 atoms) and 2.9 min (60 atoms) on 16 vCPUs (Intel Xeon).", "r²SCAN single point, 2 runs (59 atoms, 3×3×3 k-mesh, spin-polarised): 5.3 to 5.9 min each on 4 vCPUs (Intel Xeon).", "r²SCAN single point (59 atoms, 200 k-points): 4.3 min on 16 vCPUs (Intel Xeon).", "Together these used 5.7 vCPU-hours.", "Its runs, timed or not, include those on the perfect crystal, but not any shared ones behind its element's energy.", "Besides those, the learned potential PET-OMat, relaxations with an atom of another element moved into the empty site: 5 min on 16 vCPUs (Intel Xeon), for 64 vacancies at once."]}}